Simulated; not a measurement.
{"formula": "Cs2Sr3Cl8", "space_group": "C2/m", "property": "Bader charges", "method": {"name": "r²SCAN+rVV10, with Bader's analysis of the density", "program": "our DFT code", "known_error": "In our tests on over 100 crystals, our DFT code's and VASP's mean charges of an element differed by 0.01 e in the median, and by about 0.3 e at most, in perchlorates, where our DFT code's match a calculation with all the electrons."}, "notes": ["A Bader charge is not an oxidation state: in a salt it's usually smaller, and in an alloy it also counts how the atoms share the space.", "Our own script averages the atoms' charges, and gives any maximum of the density on a bond between two like atoms of a non-metal or metalloid to those atoms.", "The remaining notes are on the crystal's structure and ground state.", "The gap of a halide in r²SCAN+rVV10 is typically 25 to 35% too narrow, by our tests."], "structure": {"cell": {"a": 16.26, "b": 8.8, "c": 7.478, "beta": 109.51}, "sites": [["Cs", "4i", 0.2731, 0, 0.8355], ["Sr", "2a", 0, 0, 0], ["Sr", "4h", 0, 0.2586, 0.5], ["Cl", "4i", 0.0963, 0, 0.4068], ["Cl", "4i", 0.3877, 0, 0.5282], ["Cl", "8j", 0.1035, 0.2212, 0.8921]], "relaxed_in": "r²SCAN+rVV10", "starting_structure": "a calculated one from the Alexandria database"}, "values": {"mean_charges_e": {"Cs": 0.88, "Sr": 1.62, "Cl": -0.83}, "mean_basin_volumes_Å3": {"Cs": 39.0, "Sr": 19.0, "Cl": 38.0}}, "ground_state": {"method": "r²SCAN+rVV10", "program": "our DFT code", "energy_above_hull_meV_per_atom": 80, "magnetic_order": "none"}, "notes_on_the_results": {"notes": ["The basins leave out 13% of the cell, where the density is under 0.001 electrons per bohr³."]}, "run_times": {"this_property": ["Our DFT code, r²SCAN+rVV10 single point with Bader charges (13 atoms, 84 k-points): 18 s on 16 vCPUs (Intel Xeon)."]}}